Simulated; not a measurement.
{"material": "amorphous SiO₂/largely crystalline HfO₂ with an oxide layer of 50% Mg and 50% Sc", "family": "dipole layers between amorphous silica and largely crystalline hafnia", "design": {"dopant": "Sc", "codopant": "Mg", "share": 50}, "added_cations_1e14_per_cm2": {"Mg": 3.63, "Sc": 3.63}, "method": "Learned potentials made this structure. NEP89 quenched the two films, and PET-MAD relaxed them, and then, with every mass set to 25 u, melted the middle of the stack at 5000 K, held it at 3200 K for 4.5 ps, cooled it to 1400 K in 9 ps and then to 100 K, and relaxed it. r²SCAN at 500 eV (PAW, Γ point, dipole correction) then relaxed it for up to 12 steps, towards 0.12 eV/Å. Atoms tagged 0 stayed where the potentials put them, and those tagged 2 moved as one body. The undoped stacks' and crystalline oxides' values were calculated beforehand in the DFT code, with the same PAW files. A threshold shift is the vacuum step of a blank, which is the same stack with a layer of HfO₂, less this stack's.", "check_against_measurements": "This method missed its check: for six elements, differences between mean shifts were 0.32 V off, where 0.25 was allowed and predicting no change gives 0.44. That supports a large change's direction, and not its size. The other quantities are unchecked. Measured with Sc alone, in other stacks: −0.05 V for a whole film of its oxide, with fixed charge taken out (Adachi et al., ECS Transactions 11(4), 157, 2007).", "limits": "There is no silicon channel, gate metal or fixed charge, and the layer was put at the interface by hand. The potentials have no explicit long-range electrostatics. PET-MAD's energies favour large dipoles more than r²SCAN's do, so it probably exaggerates differences between layers. The slab's free faces can set its gap. The melt's height is fixed by an assumed volume for each oxide, which the added thickness mostly repeats.", "note": "This is one small glass. Its step scatters from glass to glass by 0.6 to 1.2 V, depending on the layer, so only the mean of many is a prediction. A state's shares are as the DFT code divides it among the atoms, and another division would give other shares.", "zero_of_the_shifts": "The blank only adds HfO₂ to HfO₂, which should shift nothing, yet its vacuum step lies 0.26 ± 0.05 V from that of the stack with no layer, for an unknown cause. So the zero of these shifts is unsure by about that much, and those from the blank were mostly more negative than the measured ones.", "threshold_shift_of_all_cells_V": {"mean": -0.277, "standard_error": 0.072, "cells": 128, "mean_from_the_stack_with_no_layer": -0.012}, "r2SCAN": {"vacuum_step_hafnia_less_silica_eV": -1.345, "slab_gap_eV": 4.364, "highest_filled_state_shares": {"O": 0.96, "Si": 0.0, "Hf": 0.04, "Sc": 0.0, "Mg": 0.0}, "lowest_empty_state_shares": {"O": 0.38, "Si": 0.0, "Hf": 0.62, "Sc": 0.0, "Mg": 0.0}, "threshold_shift_V": -0.513, "largest_force_left_eV_per_angstrom": 0.117, "dopants": {"Mg": {"effective_coordination_number": 4.14, "oxygen_bond_angstrom": 2.024, "share_of_its_oxygens_on_Si": 0.38, "share_of_its_oxygens_on_Hf": 0.75}, "Sc": {"effective_coordination_number": 4.77, "oxygen_bond_angstrom": 2.076, "share_of_its_oxygens_on_Si": 0.44, "share_of_its_oxygens_on_Hf": 0.61}}, "Si_O_Si_bridges": 42, "oxygens_on_one_Si": 12, "O_O_bonds": 0}, "structure_from_the_learned_potentials": {"cell_angstrom": [10.5, 10.5, 29.0], "elements": "O O Si O Si O O O O O Si Si O O O O O O O Si O O Si O O O O O Si O O O O Si O Si O Si O O Si O O O Si O O O Si O Si Si Si Si Si O O O O O O O O O Si Si Si Si O Si O Si Hf O O O Hf Hf O O O O O O Hf Hf O O O O O O O O O O O O O O O Hf Hf O O Hf Hf O O Hf Hf O O O Hf O O Hf Hf Hf O Hf O O O O O Hf O O Hf Hf O Hf O O O O Hf Hf O O Hf Hf O O Sc O O O O O Sc Mg Sc O Mg Sc O O Mg Mg", "tags": "000100110111100000111011001101010000010101100100101111111100111110000000112212212121222121111221222222112111122221221122112121122211211112121112111111111111111111", "positions_angstrom": [[3.497, 2.172, 6.578], [4.709, 10.22, 8.905], [0.591, 2.062, 8.94], [7.525, 2.641, 9.689], [2.102, 1.363, 6.588], [1.678, 7.81, 5.48], [0.691, 2.093, 10.537], [3.423, 3.709, 12.318], [9.574, 1.588, 8.596], [8.472, 0.614, 10.917], [6.869, 4.058, 10.084], [8.186, 6.292, 11.94], [5.538, 3.818, 10.952], [1.025, 2.388, 5.922], [9.637, 4.157, 6.671], [4.038, 8.484, 6.132], [7.383, 0.137, 8.547], [5.687, 0.768, 6.738], [4.81, 8.227, 11.044], [4.476, 4.775, 11.734], [0.085, 5.97, 10.389], [10.448, 8.305, 9.213], [4.559, 1.013, 9.934], [7.787, 4.931, 11.138], [1.365, 6.654, 7.86], [8.922, 6.267, 8.291], [8.464, 7.381, 10.734], [2.358, 7.896, 10.114], [2.509, 8.99, 6.238], [9.202, 10.113, 13.175], [2.26, 10.498, 5.712], [3.328, 1.585, 10.844], [4.19, 7.248, 8.508], [8.236, 1.189, 9.415], [9.948, 6.637, 5.945], [6.011, 10.142, 7.879], [7.526, 5.428, 6.251], [3.87, 7.306, 10.105], [5.747, 3.474, 6.652], [3.296, 9.47, 12.84], [4.978, 2.168, 7.192], [3.115, 6.866, 17.845], [0.821, 4.204, 12.138], [4.911, 2.234, 8.835], [9.001, 5.64, 6.799], [5.862, 9.511, 13.25], [5.216, 6.1, 6.612], [1.629, 1.094, 8.136], [0.604, 2.633, 12.05], [0.963, 3.523, 8.299], [7.295, 8.71, 16.145], [9.572, 6.981, 9.597], [4.765, 9.5, 12.098], [3.308, 2.112, 12.414], [0.504, 5.766, 11.954], [3.856, 5.78, 10.627], [8.417, 8.006, 19.206], [1.749, 1.858, 12.934], [6.573, 4.87, 8.705], [2.074, 9.091, 7.79], [7.426, 1.618, 13.367], [5.325, 0.31, 11.202], [9.669, 2.261, 12.672], [4.132, 1.506, 13.669], [8.641, 0.986, 12.494], [6.244, 4.941, 7.098], [4.938, 7.596, 7.14], [1.471, 7.997, 8.786], [6.199, 8.6, 7.412], [1.042, 6.544, 6.261], [1.518, 5.007, 5.978], [0.704, 3.779, 6.697], [9.873, 9.558, 19.216], [8.092, 5.446, 19.928], [6.36, 6.509, 21.705], [9.86, 3.986, 21.515], [6.251, 6.02, 19.3], [8.11, 5.393, 21.997], [8.106, 9.272, 23.451], [8.129, 0.083, 19.862], [6.36, 3.984, 21.513], [10.062, 3.981, 15.412], [2.86, 6.508, 21.707], [1.061, 5.298, 19.869], [4.609, 5.394, 21.997], [1.108, 0.146, 21.983], [8.113, 6.834, 23.517], [6.605, 9.482, 17.412], [9.859, 1.265, 21.697], [7.564, 9.957, 15.142], [0.96, 6.545, 15.231], [9.775, 2.66, 18.246], [4.752, 0.187, 19.749], [4.607, 9.273, 23.455], [4.61, 6.833, 23.52], [1.768, 2.553, 19.469], [6.357, 9.236, 21.502], [4.608, 4.02, 23.466], [9.86, 6.511, 21.695], [4.608, 1.578, 23.512], [9.86, 9.239, 21.5], [6.36, 7.983, 23.088], [4.362, 8.527, 16.897], [6.34, 4.914, 17.72], [2.86, 9.234, 21.501], [9.794, 10.074, 15.362], [9.778, 6.429, 19.248], [9.734, 1.52, 15.503], [7.685, 4.947, 14.92], [1.108, 5.394, 21.996], [9.86, 7.981, 23.082], [1.11, 4.02, 23.468], [1.109, 1.577, 23.514], [1.093, 0.151, 19.796], [2.86, 7.982, 23.088], [2.859, 1.26, 21.696], [9.872, 9.921, 17.308], [5.292, 3.54, 16.857], [9.86, 2.727, 23.095], [6.359, 2.726, 23.093], [2.052, 1.367, 16.772], [0.435, 2.753, 16.792], [8.108, 4.019, 23.47], [0.601, 7.943, 19.311], [2.858, 3.984, 21.512], [5.43, 7.816, 18.925], [6.462, 2.389, 15.776], [4.608, 0.144, 21.981], [1.105, 6.832, 23.517], [6.359, 1.261, 21.699], [2.6, 5.902, 16.231], [2.708, 4.256, 19.25], [8.109, 1.577, 23.516], [2.861, 0.949, 18.705], [9.643, 5.854, 17.418], [8.707, 7.927, 15.765], [1.194, 9.661, 14.769], [1.108, 9.272, 23.454], [9.531, 5.922, 15.497], [8.109, 0.147, 21.982], [4.364, 10.217, 15.779], [3.462, 7.576, 15.308], [6.418, 9.572, 19.403], [2.859, 2.726, 23.091], [7.293, 7.016, 13.058], [1.604, 6.746, 12.522], [2.154, 8.091, 13.827], [1.878, 4.306, 17.3], [6.096, 7.642, 15.844], [4.502, 5.241, 19.878], [3.077, 9.507, 18.112], [9.581, 6.01, 12.802], [8.237, 2.912, 14.834], [7.633, 8.916, 13.31], [6.032, 6.021, 14.527], [4.061, 2.75, 18.254], [10.347, 2.615, 20.032], [2.788, 0.482, 14.936], [4.344, 4.873, 15.717], [5.05, 5.585, 12.966], [5.925, 0.694, 14.488], [2.533, 8.142, 19.465]]}, "structure_after_r2SCAN": {"cell_angstrom": [10.5, 10.5, 29.0], "elements": "O O Si O Si O O O O O Si Si O O O O O O O Si O O Si O O O O O Si O O O O Si O Si O Si O O Si O O O Si O O O Si O Si Si Si Si Si O O O O O O O O O Si Si Si Si O Si O Si Hf O O O Hf Hf O O O O O O Hf Hf O O O O O O O O O O O O O O O Hf Hf O O Hf Hf O O Hf Hf O O O Hf O O Hf Hf Hf O Hf O O O O O Hf O O Hf Hf O Hf O O O O Hf Hf O O Hf Hf O O Sc O O O O O Sc Mg Sc O Mg Sc O O Mg Mg", "tags": "000100110111100000111011001101010000010101100100101111111100111110000000112212212121222121111221222222112111122221221122112121122211211112121112111111111111111111", "positions_angstrom": [[3.497, 2.172, 6.578], [4.709, 10.22, 8.905], [0.591, 2.062, 8.94], [7.495, 2.599, 9.695], [2.102, 1.363, 6.588], [1.678, 7.81, 5.48], [0.762, 1.955, 10.519], [3.5, 3.693, 12.399], [9.574, 1.588, 8.596], [8.542, 0.513, 10.839], [6.88, 4.033, 10.066], [8.309, 6.152, 11.904], [5.57, 3.825, 10.964], [1.025, 2.388, 5.922], [9.637, 4.157, 6.671], [4.038, 8.484, 6.132], [7.383, 0.137, 8.547], [5.687, 0.768, 6.738], [4.844, 8.155, 10.988], [4.482, 4.778, 11.714], [0.127, 5.898, 10.283], [10.448, 8.305, 9.213], [4.592, 1.006, 9.93], [7.902, 4.826, 11.074], [1.365, 6.654, 7.86], [8.922, 6.267, 8.291], [8.535, 7.32, 10.761], [2.366, 7.897, 10.105], [2.509, 8.99, 6.238], [9.4, 9.909, 12.968], [2.26, 10.498, 5.712], [3.405, 1.611, 10.861], [4.19, 7.248, 8.508], [8.236, 1.189, 9.415], [9.948, 6.637, 5.945], [6.011, 10.142, 7.879], [7.526, 5.428, 6.251], [3.857, 7.255, 10.087], [5.747, 3.474, 6.652], [3.431, 9.394, 12.844], [4.978, 2.168, 7.192], [3.363, 6.467, 17.607], [0.894, 4.079, 12.01], [4.911, 2.234, 8.835], [9.001, 5.64, 6.799], [6.018, 9.359, 13.106], [5.216, 6.1, 6.612], [1.629, 1.094, 8.136], [0.7, 2.506, 12.022], [0.963, 3.523, 8.299], [7.565, 8.369, 15.931], [9.607, 6.961, 9.576], [4.862, 9.426, 12.03], [3.415, 2.089, 12.442], [0.621, 5.639, 11.81], [3.828, 5.712, 10.56], [8.64, 7.591, 18.9], [1.852, 1.785, 12.929], [6.573, 4.87, 8.705], [2.074, 9.091, 7.79], [7.562, 1.361, 13.281], [5.375, 0.27, 11.17], [9.762, 2.118, 12.63], [4.275, 1.415, 13.629], [8.79, 0.803, 12.404], [6.244, 4.941, 7.098], [4.938, 7.596, 7.14], [1.471, 7.997, 8.786], [6.199, 8.6, 7.412], [1.042, 6.544, 6.261], [1.518, 5.007, 5.978], [0.704, 3.779, 6.697], [10.1, 9.134, 18.942], [8.337, 5.049, 19.631], [6.608, 6.102, 21.398], [10.108, 3.579, 21.208], [6.518, 5.708, 19.016], [8.358, 4.987, 21.69], [8.353, 8.866, 23.144], [8.388, -0.291, 19.581], [6.608, 3.578, 21.206], [10.323, 3.68, 15.124], [3.107, 6.101, 21.399], [1.31, 4.919, 19.57], [4.857, 4.988, 21.69], [1.356, -0.261, 21.676], [8.361, 6.427, 23.21], [6.879, 9.201, 17.162], [10.107, 0.858, 21.39], [7.794, 9.612, 14.915], [1.239, 6.228, 14.962], [9.96, 2.431, 17.934], [4.976, -0.166, 19.458], [4.855, 8.867, 23.147], [4.857, 6.426, 23.213], [1.951, 2.19, 19.168], [6.604, 8.83, 21.194], [4.856, 3.613, 23.159], [10.108, 6.104, 21.388], [4.855, 1.171, 23.204], [10.108, 8.833, 21.192], [6.608, 7.576, 22.78], [4.599, 8.207, 16.692], [6.602, 4.607, 17.437], [3.107, 8.828, 21.193], [9.995, 9.776, 15.138], [10.03, 6.004, 18.952], [9.942, 1.215, 15.297], [7.915, 4.648, 14.668], [1.356, 4.987, 21.688], [10.108, 7.575, 22.775], [1.358, 3.613, 23.16], [1.357, 1.17, 23.206], [1.306, -0.232, 19.504], [3.107, 7.576, 22.781], [3.106, 0.854, 21.388], [10.078, 9.612, 17.072], [5.529, 3.199, 16.67], [10.107, 2.32, 22.788], [6.607, 2.32, 22.786], [2.243, 1.008, 16.541], [0.675, 2.449, 16.529], [8.356, 3.613, 23.162], [0.832, 7.537, 19.01], [3.105, 3.577, 21.205], [5.665, 7.501, 18.634], [6.71, 2.052, 15.66], [4.855, -0.262, 21.674], [1.352, 6.426, 23.21], [6.607, 0.854, 21.392], [2.868, 5.554, 15.971], [2.959, 3.871, 18.969], [8.357, 1.171, 23.208], [3.046, 0.576, 18.434], [9.927, 5.491, 17.116], [8.974, 7.601, 15.56], [1.38, 9.333, 14.6], [1.356, 8.866, 23.146], [9.783, 5.619, 15.199], [8.357, -0.259, 21.675], [4.6, 9.938, 15.623], [3.722, 7.27, 15.113], [6.649, 9.258, 19.122], [3.107, 2.32, 22.784], [7.42, 6.825, 13.032], [1.778, 6.575, 12.311], [2.346, 7.796, 13.711], [2.151, 3.952, 17.008], [6.352, 7.298, 15.711], [4.773, 4.881, 19.572], [3.259, 9.126, 17.869], [9.74, 5.901, 12.721], [8.469, 2.638, 14.682], [7.779, 8.735, 13.043], [6.206, 5.723, 14.418], [4.285, 2.385, 18.027], [10.529, 2.208, 19.708], [3.01, 0.146, 14.718], [4.62, 4.523, 15.485], [5.061, 5.666, 12.878], [6.135, 0.428, 14.422], [2.753, 7.731, 19.184]]}, "run_times": ["melt and quench of 2 cells with the learned potential PET-MAD, 64 runs (162 atoms): 2,001 to 4,975 s each on 4 vCPUs (AMD EPYC, Intel Xeon).", "r²SCAN relaxation, 128 runs (162 atoms): 108 to 693 s each on 16 vCPUs (AMD EPYC, Intel Xeon).", "HSE06 single point, 4 runs (162 atoms): 415 to 692 s each on 16 vCPUs (AMD EPYC)."]}